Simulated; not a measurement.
{"formula": "CsBaInCl6", "space_group": "P-31c", "property": "relaxed structure and formation energy", "method": {"name": "r²SCAN+rVV10", "program": "dft"}, "notes": ["A learned potential took the relaxation's first steps, and DFT finished it. No distortion of lower symmetry was looked for, except any that an order of spins or orbitals brings, so the crystal may be unstable against one.", "The hull is built from a list of measured and predicted phases of these elements, in the same method. Most of those were relaxed by a learned potential and then loosely by DFT, which in a few left the potential's cell as it was.", "The formation energy is relative to bcc Cs, bcc Ba, fcc In and Cl₂ molecules.", "Our list of phases has no other structure of this formula, so none was compared.", "The gap of a halide in r²SCAN+rVV10 is typically 25 to 35% too narrow, by our tests."], "values": {"formation_energy_eV_per_atom": -2.134, "energy_above_hull_meV_per_atom": 100, "cohesive_energy_eV_per_atom": 3.64, "band_gap_eV": 4.45, "gap_is_direct": true, "least_direct_gap_eV": 4.45, "density_g_per_cm3": 3.04, "volume_Å3_per_atom": 36.3, "magnetic_order": "none", "dimensions_of_bonding": 3, "is_polar": false, "nearest_neighbours_Å": {"In–Cl": 2.53, "Ba–Cl": 3.07, "Cs–Cl": 3.4}, "neighbours": {"Cs": "6 Cl at 3.40 Å [CsCl₆ octahedron, angles 86 to 94°]", "Ba": "6 Cl at 3.07 Å", "In": "6 Cl at 2.53 Å [InCl₆ octahedron, angles 87 to 94°]", "Cl": "1 In at 2.53 Å, 1 Ba at 3.07 Å and 1 Cs at 3.40 Å"}, "lowest_mixture_of_other_formulas": [{"formula": "Cs3In2Cl9", "space_group": "R-3c", "share_of_atoms": 0.518, "formation_energy_eV_per_atom": -1.942, "structure_is_from": "the Materials Project"}, {"formula": "BaCl2", "space_group": "Pnma", "share_of_atoms": 0.333, "formation_energy_eV_per_atom": -3.03, "structure_is_from": "the Materials Project"}, {"formula": "InCl3", "space_group": "C2/m", "share_of_atoms": 0.148, "formation_energy_eV_per_atom": -1.461, "structure_is_by_analogy": true}], "energy_above_that_mixture_meV_per_atom": 100}, "structure": {"cell": {"a": 7.555, "c": 13.218}, "sites": [["Cs", "2b", 0, 0, 0], ["Ba", "2c", "1/3", "2/3", 0.25], ["In", "2d", "2/3", "1/3", 0.25], ["Cl", "12i", 0.0528, 0.4034, 0.6381]], "relaxed_in": "r²SCAN+rVV10", "before_relaxation": {"source": "a calculated one from the Alexandria database", "space_group": "P-31c", "cell": {"a": 7.596, "c": 14.318}, "sites": [["Cs", "2b", 0, 0, 0], ["Ba", "2c", "1/3", "2/3", 0.25], ["In", "2d", "2/3", "1/3", 0.25], ["Cl", "12i", 0.0522, 0.399, 0.6455]]}}, "notes_on_the_results": {"notes": ["Through its 6 Cl, Ba shares edges with 3 In. Through its 6 Cl, In shares edges with 3 Ba. That count leaves out Cs.", "No moments survive from a start with parallel spins.", "The band gap is direct, at Γ."], "on_the_method": {"known_error": "On compounds with a large volume per atom in our tests, it missed measured formation enthalpies by 0.06 eV per atom and volumes by 1.7% on average. Its competing phases and elements may have used any of our builds. Put on one zero, their energies agreed within 0.13 meV per atom in nine of ten, but about one magnetic run in fifty ended in another state."}}, "run_times": {"relaxation_and_ground_state": ["The learned potential PET-MAD, first guess at the structure, which DFT may not use (18 atoms): 16 s on 4 vCPUs (AMD EPYC).", "r²SCAN+rVV10 single point (18 atoms, 18 k-points, spin-polarised): 42 s on 4 vCPUs (Intel Xeon).", "r²SCAN+rVV10 relaxation, 3 runs (18 atoms): from 14 s (18 k-points, 2 steps) to 17 s (75 k-points, 2 steps) on 16 vCPUs (Intel Xeon), summing to 47 s.", "r²SCAN+rVV10 single point with band energies (18 atoms, 18 k-points, bands at 18 k-points): 18 s on 16 vCPUs (Intel Xeon).", "r²SCAN+rVV10 single point with band energies (18 atoms, 18 k-points, bands at 9 k-points): 31 s on 4 vCPUs (Intel Xeon).", "Together these used 23 vCPU-minutes."]}}